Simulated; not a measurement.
{"material": "amorphous Fe₇₆B₁₄Nb₁₀", "nominal_atomic_percent": {"B": 14.0, "Fe": 76.0, "Nb": 10.0}, "how_its_cells_were_made": "The learned potential PET-OMat-S 1.0 cooled 4 melts of about 100 atoms (starting temperature 2800 to 3400 K) at 76 to 94 K/ps, with its pressure corrected to DFT's, to 45% of their starting temperature, and then to 300 K in a few ps. VASP, in r²SCAN at one k-point, with collinear spin from a ferromagnetic start, then relaxed each glass's atoms and volume at 0 K. So fast a quench leaves more disorder than a real glass has, and the composition may really crystallise or unmix.", "cell": "Number 3 of 4. One cell's values scatter about the glass's.", "atoms_in_the_cell": {"B": 14, "Fe": 76, "Nb": 10}, "structure": {"method": "A learned potential's quench, relaxed in r²SCAN by VASP.", "cubic_cell_side_angstrom": 10.519, "positions_angstrom": {"B": [[2.71, 0.71, 2.02], [7.14, 2.15, 10.45], [4.09, 10.17, 5.0], [0.75, 7.42, 9.44], [7.33, 9.15, 3.66], [3.9, 4.51, 8.51], [7.39, 0.53, 0.52], [0.05, 0.93, 0.07], [8.86, 6.91, 6.59], [3.69, 3.62, 3.29], [9.67, 3.84, 0.76], [8.0, 8.13, 0.31], [4.46, 0.44, 1.8], [9.79, 10.4, 7.73]], "Fe": [[0.23, 2.91, 9.81], [2.18, 5.74, 8.4], [8.04, 0.23, 2.59], [1.58, 3.79, 3.37], [3.68, 2.2, 9.02], [3.0, 3.33, 5.19], [5.76, 0.03, 3.71], [8.37, 5.53, 8.01], [0.84, 10.32, 1.7], [4.17, 6.27, 10.0], [0.82, 2.36, 1.62], [10.31, 7.7, 0.96], [9.0, 1.86, 1.13], [8.08, 0.17, 4.99], [7.54, 2.5, 3.96], [6.68, 2.07, 8.36], [0.64, 2.69, 5.59], [10.06, 6.32, 3.13], [8.37, 3.56, 9.44], [0.7, 9.61, 9.77], [0.11, 0.31, 5.76], [3.76, 5.25, 6.32], [7.6, 3.71, 1.41], [9.24, 5.04, 5.5], [3.98, 7.7, 4.84], [2.01, 6.81, 0.44], [2.12, 1.18, 0.0], [2.44, 4.07, 10.17], [6.2, 1.62, 1.81], [2.21, 3.44, 7.6], [6.52, 7.08, 9.74], [0.14, 6.6, 7.49], [6.12, 6.14, 5.75], [5.21, 0.78, 10.25], [5.51, 3.75, 2.44], [2.62, 8.03, 8.78], [4.95, 8.85, 9.07], [2.26, 7.21, 6.38], [5.86, 6.06, 1.47], [8.08, 7.69, 2.3], [1.55, 8.12, 2.7], [1.9, 9.26, 4.96], [3.56, 9.53, 3.1], [0.14, 7.34, 5.24], [9.2, 8.93, 6.33], [10.33, 4.02, 7.68], [5.94, 7.6, 3.52], [0.82, 1.26, 8.18], [0.76, 5.02, 1.42], [4.58, 7.05, 7.53], [7.62, 10.33, 7.41], [3.96, 1.56, 3.66], [6.09, 1.42, 5.78], [4.8, 3.11, 7.15], [5.96, 5.11, 8.18], [5.38, 3.54, 4.78], [3.84, 7.3, 2.15], [7.08, 9.66, 9.54], [9.1, 9.83, 0.7], [3.7, 2.49, 1.35], [10.51, 5.48, 9.71], [5.17, 0.38, 7.74], [1.63, 0.93, 3.83], [3.64, 9.18, 6.81], [9.59, 3.87, 2.94], [2.13, 6.12, 3.91], [7.08, 7.64, 7.52], [1.23, 5.04, 5.88], [2.95, 10.42, 8.74], [9.83, 1.59, 3.7], [8.14, 7.45, 4.74], [4.56, 5.56, 3.8], [7.18, 3.91, 6.4], [8.88, 0.92, 9.3], [1.08, 9.26, 7.32], [3.36, 4.96, 1.68]], "Nb": [[9.85, 9.22, 3.57], [8.89, 2.06, 6.66], [7.36, 5.26, 3.56], [3.19, 9.28, 0.56], [6.08, 9.19, 1.42], [9.16, 8.23, 8.86], [6.09, 9.04, 5.81], [2.81, 1.08, 6.38], [8.4, 5.82, 0.49], [5.46, 3.82, 10.33]]}}, "density": {"method": "The volume that VASP's r²SCAN gave after the learned potential's quench.", "known_error": "Against 31 measured amorphous metals it was 3% high on average, and its root-mean-square error in a change was 9%.", "g_per_cm3": 7.6}}